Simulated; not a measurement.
{"step": "SiF3CH3* → CH3* + SiF3*", "face": "CsCl-type RuSi(110)", "about": "Part of a network of reactions for the thermal atomic layer deposition of RuSi on itself. The slab was cut from the crystal at rev-vdW-DF2's lattice (a = 2.931 Å), and is 6.3 Å thick, with its lowest 50% of atoms held and Ru and Si outermost. In rev-vdW-DF2 it had the lowest surface energy of 8 endings of 5 low-index faces that aren't polar, each in its smallest cell, at chemical potentials midway between those of the film's equilibria with its two neighbouring solids. In rev-vdW-DF2's tests of this slab with Cl, CO and an adatom, a finer k-mesh than the energies' moved an energy of adsorption by up to 0.03 eV (1.5%), a wider cell (where the site was the same) by 0.02 eV (1.1%), and more held layers by 0.04 eV (2.2%), where the percentages are of those energies' mean size. The film is taken to be this form of the crystal, though it may grow in another, or be amorphous.", "method": "Plane-wave PAW DFT in our DFT code. rev-vdW-DF2 made the structures and vibrations, from starts that learned potentials proposed, and r²SCAN+rVV10, optB88-vdW and RPBE are single points on those structures. optB88-vdW is close kin to rev-vdW-DF2, so their agreement shows little, and RPBE has no dispersion, so it binds large fragments too weakly. A star marks what is adsorbed. Each fragment is alone in its cell on a clean face, where a film that grows is crowded and rough. Energies are electronic, with no zero-point energy unless they say so. The slab is Ru32Si32, with its lowest 32 atoms held, in a cell of 0.97 nm² by 25 Å, with a dipole correction. Its k-mesh is 2×2 shifted for structures and 3×3 for energies, which are extrapolated from a Gaussian smearing of 0.2 eV. Each energy had a search for lower electronic states. rev-vdW-DF2's also tested for a magnet, and the other methods have spin only where it found one. Wavenumbers are with the slab held still, so by the reduced mass the stretch of a bond to one of its atoms is too low, by up to about half where that atom is much the lighter. Reactants and products are each at their lowest found, and apart, from runs that aren't among those timed here. For a metal complex that any cycle doses, a whole silane, H2, O2, O3 and N2O, that is only among the forms in which it lands from the gas. Free molecules and solids were relaxed in rev-vdW-DF2 too, in cells and meshes of their own, and each method has one cutoff for them and the slab. Atoms count as bonded within 1.22 times the sum of their covalent radii plus 0.1 Å, and hollows of different stacking aren't told apart.", "search": "The learned potential PET-MAD began 18 scans and 40 guesses with the bonds half made, and refined the lowest, which it also tried at 24 other places. Another learned potential climbed from 32 copies of the lowest tops. DFT tried 2 of the lowest paths, and a lower one may exist. Moves between sites and conformers are taken to be faster than the step. One calculator jumped between all these structures, which is the likely cause of any warning on its trajectory's energy.", "known_errors": ["Against 15 barriers of small molecules on Ru, Rh, Ir and NiAl, derived from measurements (three are those of functionals that match molecular beams, one of them RPBE), the mean absolute error was 0.41 eV (46% of the mean size) in rev-vdW-DF2, 0.50 (55%) in r²SCAN+rVV10, 0.35 (39%) in optB88-vdW and 0.16 (18%) in RPBE. On average rev-vdW-DF2 put the 7 from the gas 0.56 eV (77%) too low, the 5 splittings on the surface 0.29 eV (31%) too low and the 3 recombinations 0.28 eV (22%) too high. In rev-vdW-DF2, 29 differences between them of over 0.2 eV (0.87 on average) were 58% off, and 86% had the right sign. So rev-vdW-DF2 missed our pass mark (0.2 eV and 25%, with differences under 50% off and 85% right in sign). RPBE met it. Trends between faces are barely tested. No measured case had a halogen, a precursor or a large ligand, or was on Mo or a silicide.", "A random 162 steps were searched again on PET-MAD alone, about three times as hard and from another seed. In rev-vdW-DF2 its top was over 0.1 eV lower (about 14% of a typical barrier) in 24, and that much higher in 11. Only 10 of the lower ones were converged saddles that lead to the products, and those were at most 0.5 eV lower.", "As a test of the program alone, VASP made r²SCAN+rVV10 single points on the same structures for 1099 steps of smaller fragments without spin. Its barriers differed from our DFT code's by a mean 0.004 eV (0.6% of their mean size), and by at most 0.03."], "outcome": "The top is a saddle that was converged on DFT's forces, with a negative curvature along its mode. DFT relaxations from its two sides gave the structures before and after it. Those could stop at 0.05 eV/Å, so either may be a shelf and no true minimum. It's the highest point of a path of several stages, not all of which DFT followed. ", "top_above_the_reactants_eV": {"rev-vdW-DF2": 1.21, "r²SCAN+rVV10": 1.14, "optB88-vdW": 1.31, "RPBE": 1.74, "range": "0.60 eV, 44% of their mean size (0.17 eV without RPBE)"}, "top_above_the_free_molecule_eV": {"rev-vdW-DF2": 0.93, "r²SCAN+rVV10": 0.79, "optB88-vdW": 0.94, "RPBE": 1.88, "range": "1.09 eV, 96% of their mean size (0.15 eV without RPBE)", "signs": "agree"}, "reaction_energy_eV": {"rev-vdW-DF2": -0.08, "r²SCAN+rVV10": -0.06, "optB88-vdW": -0.01, "RPBE": 0.3, "range": "0.38 eV, 338% of their mean size (0.07 eV without RPBE)", "signs": "differ, but only by RPBE's"}, "rates": {"about": "By transition-state theory, at kT/h over the highest in free energy of the top and the two sides, with no tunnelling, diffusion or count of equivalent paths. Where two fragments meet, a constant is per site, and is to be multiplied by both coverages. The adsorbate's atoms vibrate harmonically on a rigid slab, with imaginary modes and those under 50 cm⁻¹ raised to that, which understates the entropy of what is loosely bound.", "°C": [200, 300, 400], "forward": {"rev-vdW-DF2_zero_point_change_to_the_top_eV": -0.03, "rev-vdW-DF2_prefactor_over_the_top_at_300_°C_per_s": "6.3e+10", "log10_rate_constant_per_s": {"rev-vdW-DF2": [-1.7, 0.4, 2.0], "r²SCAN+rVV10": [-1.0, 1.0, 2.5], "optB88-vdW": [-2.8, -0.4, 1.2], "RPBE": [-7.4, -4.2, -2.0], "range": [6.4, 5.2, 4.5], "range_without_RPBE": [1.8, 1.4, 1.3]}}, "backward": {"rev-vdW-DF2_zero_point_change_to_the_top_eV": 0.01, "rev-vdW-DF2_prefactor_over_the_top_at_300_°C_per_s": "1.6e+11", "log10_rate_constant_per_s": {"rev-vdW-DF2": [-2.5, -0.2, 1.5], "r²SCAN+rVV10": [-1.6, 0.6, 2.1], "optB88-vdW": [-2.8, -0.4, 1.3], "RPBE": [-4.1, -1.5, 0.4], "range": [2.5, 2.1, 1.7], "range_without_RPBE": [1.2, 1.0, 0.8]}}, "from_the_gas": {"about": "Of an ideal gas that is trapped at every collision, and then either leaves or takes this step, on 15 sites a nm².", "collisions_per_site_and_s_at_10_Pa": [8100.0, 7300.0, 6800.0], "log10_chance_per_collision": {"rev-vdW-DF2": [-14.7, -12.8, -11.5], "r²SCAN+rVV10": [-13.2, -11.6, -10.5], "optB88-vdW": [-14.8, -12.9, -11.6], "RPBE": [-24.8, -21.1, -18.6], "range": [11.6, 9.5, 8.1], "range_without_RPBE": [1.6, 1.3, 1.1]}}}, "in_rev-vdW-DF2": {"apart": {"SiF3CH3*": "no bond to the slab", "CH3*": "C to 1 Ru", "SiF3*": "Si to 1 Ru"}, "along_the_path": {"before": {"eV_against_the_top_on_the_structures_mesh": -1.18, "parting_C1–Si5_Å": 1.83, "bonded": "no bond to the slab"}, "top": {"eV_against_the_top_on_the_structures_mesh": 0.0, "parting_C1–Si5_Å": 1.95, "bonded": "C to 1 Ru; Si to 1 Ru; F to 1 Ru"}, "after": {"eV_against_the_top_on_the_structures_mesh": -0.49, "parting_C1–Si5_Å": 2.67, "bonded": "C to 2 Ru; H to 1 Ru; Si to 1 Ru"}}, "at_the_top": {"bonds_to_the_slab_Å": {"C1–Ru(s)": [2.51], "Si5–Ru(s)": [2.68], "F7–Ru(s)": [2.3]}, "own_bonds_Å": {"C1–H2": 1.11, "C1–H3": 1.11, "C1–H4": 1.09, "C1–Si5": 1.95, "Si5–F6": 1.61, "Si5–F7": 1.66, "Si5–F8": 1.6}, "bader_charge_e": -0.19, "bader_charges_e": {"C1": -0.7, "H2": 0.05, "H3": 0.08, "H4": 0.06, "Si5": 2.86, "F6": -0.84, "F7": -0.84, "F8": -0.86}, "work_function_eV": {"clean": 5.14, "with_it": 5.29}, "d_band_centre_of_the_bonded_atoms_when_clean_eV": -1.33, "largest_move_of_a_slab_atom_Å": 0.29, "wavenumbers_cm-1": "119i 41 63 79 109 192 227 255 293 309 327 426 517 610 730 749 791 880 1191 1349 1360 2798 2932 3058", "structure_Å": "C1 0.00 0.00 2.49; H2 -0.26 -0.80 1.78; H3 0.47 -0.57 3.32; H4 -0.92 0.49 2.83; Si5 1.41 1.34 2.60; F6 0.74 2.01 3.90; F7 2.16 2.76 2.15; F8 2.69 0.51 3.09; Ru(s) 0.67 0.57 0.14; Ru(s) 2.34 2.96 -0.13"}}, "notes": ["SiF3CH3* is taken as it lands from the gas, with no full bond from its Si to the slab. A form with one may be much lower, and may be the one in which it lands on another face.", "In RPBE the reactant lies above the free molecule at this structure, so that method's rates here mean little."], "run_times": ["a search for a fragment's poses with the learned potential PET-MAD (72 atoms): 449 s on 16 vCPUs (Intel Xeon).", "a search for a step's saddles with the learned potential PET-MAD (72 atoms): 1,475 s on 16 vCPUs (Intel Xeon).", "rev-vdW-DF2 search for a saddle and its ends in our DFT code, with the learned potential PET-MAD choosing the steps, 2 runs (72 atoms): 282 to 1,264 s each on 16 vCPUs (AMD EPYC, Intel Xeon).", "rev-vdW-DF2 relaxation of a slab in our DFT code (64 atoms): 22 s on 16 vCPUs (AMD EPYC).", "rev-vdW-DF2 single point on a slab in our DFT code, with a search for lower electronic states, 3 runs (64 to 72 atoms): 13 to 396 s each on 16 vCPUs (AMD EPYC, Intel Xeon).", "r²SCAN+rVV10 single point on a slab in our DFT code, with a search for lower electronic states, 2 runs (64 to 72 atoms): 79 to 90 s each on 16 vCPUs (AMD EPYC).", "optB88-vdW single point on a slab in our DFT code, with a search for lower electronic states, 2 runs (64 to 72 atoms): 22 to 47 s each on 16 vCPUs (AMD EPYC).", "RPBE single point on a slab in our DFT code, with a search for lower electronic states, 2 runs (64 to 72 atoms): 19 to 32 s each on 16 vCPUs (AMD EPYC).", "searches for saddles and their ends with a learned potential, and not DFT (72 atoms): 27 s on one shared H100.", "rev-vdW-DF2 force constants of an adsorbate by finite differences in our DFT code, 2 runs (72 atoms): 215 to 239 s each on 16 vCPUs (AMD EPYC)."]}